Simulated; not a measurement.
{"formula": "WRh5", "space_group": "Cmmm", "property": "orbital make-up of the electronic states", "method": {"name": "r²SCAN, with Löwdin's projections of the states", "program": "our DFT code", "known_error": "In our tests on 61 crystals, our DFT code and VASP agreed within 0.05 eV on a centre and 1 point on a share nine times in ten, but another choice of orbitals often changes a share by 10 to 60% of itself, and typically moves a centre by 0.1 eV, or by 0.3 for an early metal's d and 0.7 for a metal's p."}, "notes": ["Our DFT code projects the states on free atoms' orbitals, made orthogonal by Löwdin's method, and our own script averages over energy, so counts and shares are approximate.", "A shell's centre is the mean energy of the middle 80% of its filled states, over all its element's atoms, and its marks are the means around their 10% and 90% points. Its count includes its share of the bonds, so a formally empty shell has one too.", "Energies are from the Fermi level, and states are counted down to −12 eV, or −17 for W 5d. A shell may have gaps between its marks, so its centre is a mean and needn't be a level. Weight in a distant band can pull a mark far out, and the centre too.", "Densities of states are of both spins, and are converged to about 5%, except beside narrow peaks and in dips. Those at the Fermi level are averaged over about 0.1 eV, so beside a steep edge they take in its tail.", "The rest of the states lies in shells that aren't named, such as most elements' outer s, or in no orbital, as between the atoms. Most metals' empty p shells aren't projected on, so their neighbours' counts and shares take in part of that weight.", "These states are calculated without spin–orbit coupling, which would split W 5d."], "structure": {"cell": {"a": 3.832, "b": 11.38, "c": 3.854}, "sites": [["W", "2a", 0, 0, 0], ["Rh", "2c", 0.5, 0, 0.5], ["Rh", "4i", 0, 0.3402, 0], ["Rh", "4j", 0, 0.1651, 0.5]], "relaxed_in": "r²SCAN", "starting_structure": "a calculated one from the Alexandria database"}, "values": {"filled_shells": {"W 5d": {"electrons_per_atom": 4.7, "centre_eV": -3.68, "lower_mark_eV": -5.8, "upper_mark_eV": -1.1}, "Rh 4d": {"electrons_per_atom": 8.2, "centre_eV": -3.13, "lower_mark_eV": -5.5, "upper_mark_eV": -0.8}}, "states_at_the_fermi_level_per_eV_per_atom": 0.71, "mean_states_per_eV_per_atom_in_ranges_from_the_fermi_level": {"−1.5 to 0 eV": 1.1, "−0.3 to 0 eV": 0.72, "0 to 0.3 eV": 0.67, "0 to 1.5 eV": 0.85}, "shares_at_the_fermi_level_percent": {"Rh 4d": 83, "W 5d": 8, "the rest": 8}, "states_at_the_fermi_level_per_eV_per_atom_of_its_element": {"W 5d": 0.35, "Rh 4d": 0.71}}, "ground_state": {"method": "r²SCAN", "program": "our DFT code", "energy_above_hull_meV_per_atom": 0, "magnetic_order": "none"}, "notes_on_the_results": {"notes": ["Within 1.5 eV of the Fermi level the density of states, per eV and atom and averaged over about 0.1 eV, is highest (1.43) at −1.35 eV. Within 1.5 eV of the Fermi level it is lowest (0.67) at +0.20 eV."]}, "run_times": {"this_property": ["Our DFT code, r²SCAN single point with density of states (6 atoms, 900 k-points, 5,508-point k-mesh for the density of states): 24 s on 16 vCPUs (AMD EPYC)."]}}